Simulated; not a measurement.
{"formula": "ZnS", "space_group": "P6_3mc", "property": "the electronic and static permittivities, Born charges and optical vibrations at Γ", "method": {"name": "the dielectric response, starting from the crystal as relaxed in BLYP", "program": "our DFT code", "run_in": "BLYP", "as_run": ["Our DFT code calculated the response to a field and the vibrations at Γ by perturbation theory in BLYP, for the relaxed crystal. The k-mesh may be coarse for the vibrations. It wasn't refined further, since a small error in their forces would change the static permittivity by under 4%."], "by_quantity": ["birefringence: BLYP, of the electrons alone, at long wavelengths; in size", "refractive index: BLYP, of the electrons alone, at long wavelengths"], "in_general": "Perturbation theory gives the electronic permittivity and, except in most magnets, the Born charges. Where it can't take the ground state's functional, another stands in. Harmonic vibrations give the ions' part. Against measurements, r²SCAN's electronic permittivity was typically 5% off (HSE06's 2%), at worst 31% high or 66% low, and the top frequency 3%. Across 120 crystals, r²SCAN's static permittivity was typically 4% off below 20, and 21% above. Our DFT code gives the electrons' response and force constants. A repeat uses VASP. Our own scripts take slopes where runs give only forces or Berry phases, impose symmetry and sum rules, find the modes, and apply Gonze and Lee's formulas."}, "notes": ["Our DFT code calculated the response to a field and the vibrations at Γ by perturbation theory in BLYP, for the relaxed crystal. The k-mesh may be coarse for the vibrations. It wasn't refined further, since a small error in their forces would change the static permittivity by under 4%."], "values": {"electronic_permittivity": 5.9, "static_permittivity": 9.9, "refractive_index": 2.43, "birefringence": 0.022, "lowest_optical_vibration_at_Γ_in_cm⁻¹": 72, "highest_vibration_at_Γ_without_the_longitudinal_shift_in_cm⁻¹": 305, "highest_vibration_at_Γ_with_the_longitudinal_shift_in_cm⁻¹": 313}, "structure": {"cell": {"a": 3.914, "c": 6.422}, "sites": [["Zn", "2b", "1/3", "2/3", 0], ["S", "2b", "1/3", "2/3", 0.3745]], "relaxed_in": "BLYP", "starting_structure": "a measured one from the Crystallography Open Database"}, "notes_on_the_results": {"notes": ["Electronic permittivity ε∞, with the ions held: 5.87 in the plane of a and b and 5.97 along c, with a mean of 5.90. Well below the gap and above the vibrations, the mean gives a refractive index of 2.430, and the birefringence is 0.022, with the higher index for a field along c.", "Born charges in e, as means over directions: Zn +2.09, S −2.09. For a shift and a field along c they are +2.16 and −2.16.", "Static permittivity, with the ions free and the cell held: 9.71 in the plane of a and b and 10.4 along c, with a mean of 9.95. Of the 4.05 that the ions add to the mean, 2.56 comes from the vibration at 243 cm⁻¹ (kinetic energy 67% S and 33% Zn) and 1.48 from that at 237 cm⁻¹ (67% S and 33% Zn). The polar vibrations' mean frequency, weighted by what each adds and taken over inverse squares, is 241 cm⁻¹.", "Optical vibrations at Γ, without the longitudinal shift, in cm⁻¹: 72 (×2), 182, 237*, 243* (×2), 247 (×2), 305. Those marked * are infrared-active. The lowest one's kinetic energy is 78% Zn and 22% S, and the highest one's 99% S. With the field that a long polar wave brings, the highest frequency in any direction is 313 cm⁻¹, and that vibration's kinetic energy is 67% S and 33% Zn."]}, "run_times": {"this_calculation": ["Our DFT code, BLYP DFPT Γ-point phonons, permittivity and Born charges with their ground state (4 atoms, 245 k-points, 384-point k-mesh for the field's response in a reduced basis): 2.0 min on 4 vCPUs (Intel Xeon)."]}}